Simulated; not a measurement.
{"formula": "KNaFe2Br8", "space_group": "P-3", "property": "magnetic ordering temperature, exchange couplings and magnons", "method": {"name": "r²SCAN+U+rVV10 (U = 2.5 eV on Fe) fit to collinear orders' energies, with a classical Monte Carlo", "program": "The DFT code and UppASD 6.0.2", "known_error": "On oxides and fluorides with a U it was mostly too low, and came within a quarter of the measured ordering temperature for 7 of 9 in our first test but only 1 of 11 in a second, where it gave 0.1 to 2 times the measured one, and it was far too high for a ferromagnetic iodide."}, "notes": ["These values belong to the calculated collinear order, which may well not be the real one, and another order would have others.", "The couplings are from the energies of collinear orders, with the relaxed crystal held. 12 runs were made, in cells of up to 24 atoms. The k-meshes have 12 to 24 points. The order's distortion, which is averaged out of the structure, is left out of these runs too. It lowers the calculated order, so the model can understate that order's stability and its ordering temperature.", "The Curie–Weiss temperature is much rougher than an ordering temperature, and can have the wrong sign where couplings compete.", "A coupling's neighbours are the number of such pairs that an atom of its first site has, on average.", "With the same couplings, quantum spins S would have mean-field and Curie–Weiss temperatures (S + 1)/S times as large as these classical ones.", "With a U the couplings and magnons may still be too strong. Classical spins order too low, which can hide that in the temperature.", "The remaining notes are on the crystal's structure and ground state.", "In our tests on five chlorides and bromides, the gap in r²SCAN with a U was up to 1.5 eV too narrow.", "r²SCAN+U+rVV10 can choose the wrong magnetic order, or give one to a crystal that really has none."], "caution": "Some of these results are doubtful; see the notes after them.", "structure": {"cell": {"a": 6.713, "c": 9.742}, "sites": [["K", "1a", 0, 0, 0], ["Na", "1b", 0, 0, 0.5], ["Fe", "2d", "1/3", "2/3", 0.2435], ["Br", "2d", "1/3", "2/3", 0.0027], ["Br", "6g", -0.0051, 0.3349, 0.3145]], "relaxed_in": "r²SCAN+U+rVV10 (U = 2.5 eV on Fe)", "starting_structure": "a calculated one from the Alexandria database"}, "values": {"neel_temperature_K": 2.5, "mean_field_temperature_K": 11, "curie_weiss_temperature_K": -33, "model_keeps_the_order": null, "magnon_bandwidth_meV": null, "mean_spins_with_what_they_induce_μB": {"Fe": 5.0}, "chief_couplings": [{"pair": "Fe–Fe", "distance_Å": 6.13, "neighbours": 3, "spins": "67% opposed", "J_meV": -1.14}, {"pair": "Fe–Fe", "distance_Å": 6.32, "neighbours": 3, "spins": "67% opposed", "J_meV": -0.14}, {"pair": "Fe–Fe", "distance_Å": 6.71, "neighbours": 6, "spins": "67% opposed", "J_meV": -0.79}]}, "ground_state": {"method": "r²SCAN+U+rVV10", "program": "dft", "energy_above_hull_meV_per_atom": 24, "magnetic_order": "antiferromagnetic"}, "notes_on_the_results": {"notes": ["They are fitted to E = −Σ J e·e over pairs of unit vectors, so a positive J favours parallel spins. There are 5 couplings, out to 9.2 Å, which take in those of longer bonds. Of the couplings, 2 are too small to tell from none, and taken as none. The fit misses the energies by 0.12 meV per spin, where those energies span 5.8 meV per spin. So large a misfit could hide weak couplings that matter, so the results are rough.", "All of one atom's couplings add up to: Fe +2.86 meV. In such a sum each counts as positive where it favours this order. In the model, parallel spins lie 5.7 meV per spin above this order, with the structure held.", "Cooled in UppASD, the model ends in a spiral or canted state, 0.01 meV per spin below this order. That gain is 0.9% of the cooled state's energy. In that state the Fe–Fe pairs at 6.71 Å that are parallel in this order have a mean cosine of −0.90, and the Fe–Fe pairs at 6.71 Å that are opposed in this order have a mean cosine of −0.14. The gain is under twice what the fit misses its own energies by, so it doesn't show which state is really lower.", "In a classical Monte Carlo (UppASD) the cooled state orders at 2.5 K, against 11 K in mean field. That state isn't the collinear order that was calculated, but is nearly level with it and has no net moment either, so its temperatures are taken for the crystal's. In one direction its order has next to no stiffness, since its layers or chains are hardly coupled or since couplings cancel, and a lone layer or chain of such spins never quite orders. So the Monte Carlo's figure is only an estimate: the temperature at which the order spreads across the finite sample that was simulated, or across one of its layers. Whether and where the real crystal orders would depend on its anisotropy and on quantum fluctuations, which are left out. Couplings that oppose this order cancel 50% of those that favour it. The Monte Carlo's figure is sensitive to errors in that share.", "The remaining notes are on the crystal's structure and ground state.", "In its magnetic order, a distortion shifts atoms by up to 0.01 Å, which is averaged out in the structure that is given."]}, "run_times": {"this_property": ["r²SCAN+U+rVV10 single point, 10 runs (24 atoms, 12 k-points, spin-polarised): 8 to 34 s each on 16 vCPUs, summing to 2.4 min.", "r²SCAN+U+rVV10 single point, 2 runs (12 atoms, 24 k-points, spin-polarised): 21 to 36 s each on 4 vCPUs (Intel Xeon).", "UppASD, classical Heisenberg Monte Carlo temperature scan with the model's ground state (4 spins and 24 couplings per cell, supercells of some thousands of spins): 77 s on 16 vCPUs (AMD EPYC).", "Together these used 63 vCPU-minutes."]}}